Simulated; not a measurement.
{"formula": "Zn4Te3Se", "space_group": "P-43m", "property": "phonon spectrum", "method": {"name": "harmonic phonons by finite displacements in r²SCAN+rVV10", "program": "The DFT code for the forces and phonopy 4.13 for the interpolation, with our own scripts for the force constants and sums", "known_error": "In our tests of r²SCAN on insulators without moments, the highest optical frequency at Γ, without any longitudinal shift, was typically 1.3% from the measured one (91 crystals) and the entropy at 298 K 1.2% (62), with nine in ten within about 6 and 4%, but one soft polar mode was 30% too low."}, "notes": ["The force constants are from frozen waves at 5 distinct wavevectors, on a superlattice that is at least 16 Å across.", "The LO–TO splitting is from Born charges and ε∞ found by perturbation theory with r²SCAN.", "The optical frequencies at Γ are without the shift of the longitudinal modes.", "The sums over the modes are given whether or not the crystal survives to each temperature, and leave out anharmonicity and thermal expansion.", "An instability between the calculated wavevectors could be missed, as could a weak one to a uniform strain.", "The Debye temperature is that of a Debye spectrum with the same mean frequency, and can lie far from the usual one, which rests on the sound waves.", "The dispersion's lines are in the reciprocal axes of the conventional cell, and run from Γ up to the wave that doubles the primitive cell. A point with * is interpolated, which is least sure for the lowest branches, and can make a real mode imaginary. At ζ = 0 the longitudinal modes have their shift for that direction.", "The values leave out spin–orbit coupling.", "The remaining notes are on the crystal's structure and ground state.", "The gap in r²SCAN+rVV10 is typically 20 to 30% too narrow, by our tests.", "With spin–orbit coupling a gap in r²SCAN+rVV10 is usually too narrow, so it needn't be nearer the real one than the gap without."], "values": {"has_imaginary_modes": false, "highest_frequency_cm-1": 218, "optical_frequencies_at_gamma_cm-1": [58, 58, 58, 58, 58, 58, 157, 157, 157, 182, 182, 182, 184, 184, 184, 184, 188, 188, 191, 191, 191], "highest_longitudinal_frequency_at_gamma_cm-1": 218, "frequencies_at_zone_boundary_cm-1": {"R": [43, 43, 43, 43, 43, 47, 47, 47, 138, 150, 150, 150, 181, 181, 181, 185, 186, 186, 186, 186, 186, 191, 191, 191], "X": [49, 49, 53, 53, 72, 72, 79, 79, 94, 104, 144, 144, 167, 170, 181, 181, 183, 184, 184, 188, 197, 197, 205, 215], "M": [50, 50, 54, 54, 74, 75, 76, 76, 114, 124, 124, 125, 180, 180, 180, 180, 181, 183, 184, 184, 196, 201, 201, 202]}, "dispersion_cm-1": {"(ζ, 0, 0)": {"ζ = 0": [0, 0, 0, 58, 58, 58, 58, 58, 58, 157, 157, 157, 182, 182, 182, 184, 184, 184, 187, 188, 188, 191, 191, 218], "ζ = 1/8*": [15, 15, 27, 58, 58, 60, 60, 61, 62, 150, 155, 155, 181, 181, 182, 182, 184, 184, 187, 188, 192, 192, 192, 218], "ζ = 1/4*": [30, 30, 52, 59, 59, 65, 65, 68, 69, 136, 150, 150, 176, 177, 182, 182, 184, 184, 185, 188, 194, 194, 198, 217], "ζ = 3/8*": [42, 42, 57, 57, 70, 70, 73, 75, 79, 119, 146, 146, 170, 172, 181, 181, 184, 184, 184, 188, 196, 196, 203, 215], "ζ = 1/2": [49, 49, 53, 53, 72, 72, 79, 79, 94, 104, 144, 144, 167, 170, 181, 181, 183, 184, 184, 188, 197, 197, 205, 215]}, "(ζ, ζ, 0)": {"ζ = 0": [0, 0, 0, 58, 58, 58, 58, 58, 58, 157, 157, 157, 182, 182, 182, 184, 184, 184, 187, 188, 188, 191, 191, 218], "ζ = 1/8*": [15, 24, 40, 58, 60, 60, 61, 62, 66, 148, 149, 153, 180, 181, 181, 182, 184, 184, 188, 189, 191, 193, 193, 217], "ζ = 1/4*": [29, 47, 59, 63, 64, 67, 68, 74, 78, 132, 134, 146, 174, 180, 181, 182, 184, 185, 187, 187, 195, 197, 197, 211], "ζ = 3/8*": [42, 57, 58, 60, 65, 72, 72, 79, 100, 122, 125, 138, 174, 179, 181, 181, 184, 185, 185, 186, 195, 199, 200, 204], "ζ = 1/2": [50, 50, 54, 54, 74, 75, 76, 76, 114, 124, 124, 125, 180, 180, 180, 180, 181, 183, 184, 184, 196, 201, 201, 202]}, "(ζ, ζ, ζ)": {"ζ = 0": [0, 0, 0, 58, 58, 58, 58, 58, 58, 157, 157, 157, 182, 182, 182, 184, 184, 184, 187, 188, 188, 191, 191, 218], "ζ = 1/8*": [21, 21, 52, 58, 59, 59, 66, 66, 67, 147, 148, 148, 181, 181, 182, 182, 184, 184, 188, 188, 193, 193, 193, 216], "ζ = 1/4": [37, 37, 56, 56, 56, 74, 74, 76, 96, 132, 136, 136, 180, 180, 181, 181, 183, 183, 187, 187, 195, 195, 195, 209], "ζ = 3/8*": [43, 43, 48, 50, 50, 59, 59, 62, 127, 138, 143, 143, 181, 182, 182, 183, 184, 184, 186, 186, 191, 193, 193, 199], "ζ = 1/2": [43, 43, 43, 43, 43, 47, 47, 47, 138, 150, 150, 150, 181, 181, 181, 185, 186, 186, 186, 186, 186, 191, 191, 191]}}, "density_of_states": {"bin_width_cm-1": 20, "percent_of_modes": [0, 2, 15, 17, 1, 3, 7, 4, 7, 38, 5]}, "mean_frequency_cm-1": 134, "mean_frequency_by_element_cm-1": {"Zn": 141, "Te": 119, "Se": 151}, "debye_temperature_of_the_mean_frequency_K": 258, "widest_gap_cm-1": 10, "branch_groups": [{"branches": 12, "range_cm-1": [0, 157], "kinetic_energy_percent": {"Te": 49, "Zn": 40, "Se": 11}}, {"branches": 12, "range_cm-1": [167, 218], "kinetic_energy_percent": {"Zn": 60, "Te": 26, "Se": 14}}], "zero_point_energy_meV_per_atom": 25.0, "vibrational_free_energy_meV_per_atom": {"50 K": 24, "100 K": 18, "200 K": -6, "298 K": -42, "600 K": -196, "1000 K": -459}, "vibrational_entropy_J_per_K_mol_atoms": {"50 K": 6.1, "100 K": 15.8, "200 K": 30.2, "298 K": 39.6, "600 K": 56.6, "1000 K": 69.3}, "isochoric_heat_capacity_J_per_K_mol_atoms": {"50 K": 9.8, "100 K": 18.0, "200 K": 22.8, "298 K": 23.9, "600 K": 24.7, "1000 K": 24.9}, "isochoric_specific_heat_at_298_K_J_per_g_K": 0.265, "mean_on_site_force_constant_N_per_m": {"Zn": 90, "Te": 132, "Se": 122}, "rms_displacement_along_one_axis_at_298_K_Å": {"Zn": 0.121, "Te": 0.104, "Se": 0.103}, "rms_displacement_along_one_axis_at_0_K_Å": {"Zn": 0.049, "Te": 0.039, "Se": 0.043}}, "structure": {"cell": {"a": 5.974}, "sites": [["Zn", "4e", 0.2406, 0.2406, 0.2406], ["Te", "3c", 0, 0.5, 0.5], ["Se", "1a", 0, 0, 0]], "relaxed_in": "r²SCAN+rVV10", "starting_structure": "an ordered model of a disordered alloy, made by putting other elements into a structure from the Materials Project or the Crystallography Open Database and relaxing it with the learned potential PET-OMat"}, "ground_state": {"method": "r²SCAN+rVV10", "program": "dft", "energy_above_hull_meV_per_atom": 18, "magnetic_order": "none"}, "notes_on_the_results": {"notes": ["The zone's boundary is listed only where a wave doubles the cell. The softest mode there has 62% of its kinetic energy on Te and 38% on Zn."]}, "run_times": {"this_property": ["r²SCAN+rVV10 single point (8 atoms, 128 k-points): 11 s on 4 vCPUs (AMD EPYC).", "r²SCAN+rVV10 single point, 20 runs: from 7 s (8 atoms, 128 k-points) to 39 s (32 atoms, 32 k-points) on 16 vCPUs (AMD EPYC), summing to 7.5 min.", "r²SCAN DFPT permittivity and Born charges with their ground state (8 atoms, 5×5×5 k-mesh, further k-points of its own for the field's response): 55 s on 4 vCPUs (AMD EPYC).", "phonopy, phonon spectrum and thermal properties from given force constants (8 atoms): 2 s on 4 vCPUs (AMD EPYC).", "phonopy, phonon density of states from given force constants (8 atoms): 1 s on 4 vCPUs (Intel Xeon).", "phonopy, phonon dispersion from given force constants (8 atoms): 1 s on 4 vCPUs (Intel Xeon).", "Together these used 2.1 vCPU-hours."]}}